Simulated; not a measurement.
{"formula": "Rb2CoSe2", "space_group": "Ibam", "property": "relaxed structure and formation energy", "method": {"name": "r²SCAN+rVV10", "program": "dft", "known_error": "On compounds with a large volume per atom in our tests, it missed measured formation enthalpies by 0.06 eV per atom and volumes by 1.7% on average. Its competing phases and elements may have used any of our builds. Put on one zero, their energies agreed within 0.13 meV per atom in nine of ten, but about one magnetic run in fifty ended in another state."}, "notes": ["A learned potential took the relaxation's first steps, and DFT finished it. No distortion of lower symmetry was looked for, except any that an order of spins or orbitals brings, so the crystal may be unstable against one.", "The hull is built from a list of measured and predicted phases of these elements, in the same method. Most of those were relaxed by a learned potential and then loosely by DFT, which in a few left the potential's cell as it was.", "In our tests the cohesive energies of 22 transition metals missed by 0.4 eV per atom on average, and a compound carries its elements' errors in proportion.", "Our list of phases has no other structure of this formula, so none was compared.", "Without a U, the gap in r²SCAN+rVV10 of a compound with moments on an open d shell can be several times too narrow.", "r²SCAN+rVV10 can choose the wrong magnetic order, or give one to a crystal that really has none."], "structure": {"cell": {"a": 7.102, "b": 13.575, "c": 6.419}, "sites": [["Rb", "8j", 0.166, 0.3538, 0], ["Co", "4a", 0, 0, 0.25], ["Se", "8j", 0.1782, 0.099, 0]], "relaxed_in": "r²SCAN+rVV10", "before_relaxation": {"source": "a calculated one from the Materials Project", "space_group": "Ibam", "cell": {"a": 7.228, "b": 13.78, "c": 6.549}, "sites": [["Rb", "8j", 0.1725, 0.3547, 0], ["Co", "4a", 0, 0, 0.25], ["Se", "8j", 0.1733, 0.0965, 0]]}}, "values": {"formation_energy_eV_per_atom": -0.984, "energy_above_hull_meV_per_atom": 0, "cohesive_energy_eV_per_atom": 3.4, "band_gap_eV": 1.59, "gap_is_direct": true, "least_direct_gap_eV": 1.59, "density_g_per_cm3": 4.16, "volume_Å3_per_atom": 30.94, "magnetic_order": "antiferromagnetic", "kind_of_order_is_decided_in_this_method": true, "net_moment_μB_per_formula_unit": 0.0, "dimensions_of_bonding": 3, "is_polar": false, "nearest_neighbours_Å": {"Co–Se": 2.45, "Rb–Se": 3.45}, "neighbours": {"Rb": "6 Se at 3.45 to 3.69 Å and 2 Co at 3.48 Å", "Co": "4 Se at 2.45 Å [CoSe₄ tetrahedron, angles 98 to 118°]", "Se": "2 Co at 2.45 Å (82° apart) and 6 Rb at 3.45 to 3.69 Å"}, "shortest_distances_of_other_pairs_Å": {"Co–Co": 3.21, "Rb–Rb": 3.98}, "lowest_mixture_of_other_formulas": [{"formula": "Rb2Co3Se4", "space_group": "Ibam", "share_of_atoms": 0.6, "formation_energy_eV_per_atom": -0.716, "structure_is_by_analogy": true}, {"formula": "Rb2Se", "space_group": "Pnma", "share_of_atoms": 0.4, "formation_energy_eV_per_atom": -1.264, "structure_is_by_analogy": true}], "energy_above_that_mixture_meV_per_atom": -49}, "notes_on_the_results": {"notes": ["Through its 4 Se, Co shares edges with 2 Co. That count leaves out Rb.", "The formation energy is relative to bcc Rb, ferromagnetic fcc Co (lower in r²SCAN+rVV10 than its usual form) and trigonal Se.", "The Rb₂Se in the mixture lies 3 meV per atom below a measured form, which is in space group Fm-3m (COD 1535077).", "The relaxed crystal is itself among the listed phases, one from the Materials Project, and the Materials Project or the COD lists a sample in its space group.", "The band gap is direct, at the zone-boundary point k = (0.5, 0, 0.5). Here k is in the reciprocal axes of the conventional cell."]}, "run_times": {"relaxation_and_ground_state": ["r²SCAN+rVV10 single point, 6 runs (10 atoms): from 8 s (48 k-points, light settings) to 22 s (48 k-points, spin-polarised, light settings) on 4 vCPUs (AMD EPYC), summing to 94 s.", "r²SCAN+rVV10 single point, 8 runs (spin-polarised): from 6 s (20 atoms, 24 k-points, light settings) to 21 s (20 atoms, 32 k-points, light settings) on 16 vCPUs (AMD EPYC), summing to 1.8 min.", "r²SCAN+rVV10 relaxation, 2 runs (10 atoms, spin-polarised, 4 steps): 12 s (72 k-points) and 15 s (32 k-points) on 16 vCPUs (AMD EPYC).", "r²SCAN+rVV10 single point with band energies, 2 runs (10 atoms, 128 k-points, spin-polarised): 20 s (bands at 15 k-points) and 32 s (bands at 60 k-points) on 16 vCPUs (AMD EPYC).", "Together these used 56 vCPU-minutes."]}}